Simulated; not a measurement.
{"formula": "Ti3MnCo4", "space_group": "R-3m", "property": "relaxed structure and formation energy", "method": {"name": "r²SCAN", "program": "dft", "known_error": "On magnetic metals in our tests, it missed measured formation enthalpies by 0.08 eV per atom and volumes by 2% on average. Its competing phases and elements may have used one too. Put on one zero, their energies agreed within 0.13 meV per atom in nine of ten, but about one magnetic run in fifty ended in another state."}, "notes": ["A learned potential took the relaxation's first steps, and DFT finished it. No distortion of lower symmetry was looked for, except any that an order of spins or orbitals brings, so the crystal may be unstable against one.", "The hull is built from a list of measured and predicted phases of these elements, in the same method. Most of those were relaxed by a learned potential and then loosely by DFT, which in a few left the potential's cell as it was.", "In our tests the cohesive energies of 22 transition metals missed by 0.4 eV per atom on average, and a compound carries its elements' errors in proportion.", "The states at the Fermi level are averaged over about 0.1 eV.", "A label such as Ti1 counts that element's sites, in the structure's order.", "The formation energy is relative to ω-Ti (lower in r²SCAN than its usual form), antiferromagnetic δ-Mn (lower in r²SCAN than its usual form) and ferromagnetic fcc Co (lower in r²SCAN than its usual form).", "Our list of phases has no other structure of this formula, so none was compared.", "r²SCAN puts the magnetic metals Cr, Fe and Co too low in energy beside many of their compounds, so one that has been made can seem unstable, most of all where that element is among its competing phases. In our tests, the formation energies of CoSb, Co₂P, Zr₂Co, HfCo₂, FeGe, FeSi and Cr₃Si lay about 0.1 to 0.2 eV per atom above measured ones, but those of Pt's alloys with Cr or Fe (CrPt₃, FePt, FePt₃ and Fe₃Pt) lay about as far below.", "r²SCAN can give a metal moments that are too large, or that the real one lacks, and can choose the wrong order."], "structure": {"cell": {"a": 4.189, "c": 20.434}, "sites": [["Ti", "3a", 0, 0, 0], ["Ti", "6c", 0, 0, 0.2468], ["Mn", "3b", 0, 0, 0.5], ["Co", "6c", 0, 0, 0.1237], ["Co", "6c", 0, 0, 0.374]], "relaxed_in": "r²SCAN", "before_relaxation": {"source": "a calculated one from the Alexandria database", "space_group": "R-3m", "cell": {"a": 4.184, "c": 20.374}, "sites": [["Ti", "3a", 0, 0, 0], ["Ti", "6c", 0, 0, 0.2462], ["Mn", "3b", 0, 0, 0.5], ["Co", "6c", 0, 0, 0.1234], ["Co", "6c", 0, 0, 0.3738]]}}, "values": {"formation_energy_eV_per_atom": -0.407, "energy_above_hull_meV_per_atom": 0, "cohesive_energy_eV_per_atom": 4.93, "band_gap_eV": 0.0, "states_at_fermi_level_per_eV_per_atom": 0.4, "unenhanced_sommerfeld_coefficient_mJ_per_K2_per_mol_of_atoms": 0.94, "density_g_per_cm3": 6.97, "volume_Å3_per_atom": 12.94, "magnetic_order": "ferromagnetic", "kind_of_order_is_decided_in_this_method": true, "net_moment_μB_per_formula_unit": 6.87, "dimensions_of_bonding": 3, "is_polar": false, "nearest_neighbours_Å": {"Ti–Co": 2.52, "Mn–Co": 2.57}, "neighbours": {"Ti1": "8 Co (2 at 2.53 and 6 at 2.56 Å) and 6 Ti at 3.00 Å", "Ti2": "8 Co at 2.52 to 2.60 Å, 3 Mn at 2.92 Å and 3 Ti at 3.00 Å", "Mn": "8 Co at 2.57 Å and 6 Ti at 2.92 Å", "Co1": "5 Ti (1 at 2.52 and 4 at 2.53 Å), 3 Mn at 2.57 Å and 6 Co (3 at 2.95 and 3 at 2.99 Å)", "Co2": "7 Ti (3 at 2.56, 3 at 2.59 and 1 at 2.60 Å), 1 Mn at 2.57 Å and 6 Co (3 at 2.93 and 3 at 2.95 Å)"}, "lowest_mixture_of_other_formulas": [{"formula": "Ti5MnCo6", "space_group": "Cmmm", "share_of_atoms": 0.5, "formation_energy_eV_per_atom": -0.404, "structure_is_from": "Alexandria"}, {"formula": "Ti2MnCo3", "space_group": "P-3m1", "share_of_atoms": 0.5, "formation_energy_eV_per_atom": -0.4, "structure_is_by_analogy": true}], "energy_above_that_mixture_meV_per_atom": -5}, "notes_on_the_results": {"notes": ["The relaxed crystal is itself among the listed phases, one from Alexandria."]}, "run_times": {"relaxation_and_ground_state": ["The learned potential PET-OMat, first guess at the structure, which DFT may not use (8 atoms): 9 s on 4 vCPUs (AMD EPYC).", "r²SCAN single point, 4 runs (8 atoms, spin-polarised): from 16 s (108 k-points) to 3.8 min (500 k-points, light settings) on 4 vCPUs (AMD EPYC), summing to 8.0 min.", "r²SCAN single point, 7 runs (16 atoms, spin-polarised, light settings): from 1.7 min to 3.5 min (both of those: 256 k-points) on 16 vCPUs (AMD EPYC), summing to 20 min.", "r²SCAN relaxation, 4 runs (spin-polarised): from 11 s (8 atoms, 392 k-points, 5 steps) to 53 s (16 atoms, 200 k-points, 6 steps) on 16 vCPUs (AMD EPYC), summing to 99 s.", "r²SCAN single point, 4 runs (8 atoms, spin-polarised): from 17 s (500 k-points, light settings) to 23 s (864 k-points) on 4 vCPUs (AMD EPYC), summing to 77 s.", "r²SCAN single point, 7 runs (16 atoms, spin-polarised): from 10 s (256 k-points, light settings) to 25 s (250 k-points, light settings) on 16 vCPUs (AMD EPYC), summing to 2.3 min.", "r²SCAN single point with band energies (8 atoms, 864 k-points, bands at 213 k-points, spin-polarised): 20 s on 16 vCPUs (AMD EPYC).", "Together these used 7.2 vCPU-hours."]}}